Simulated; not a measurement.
{"formula": "Sc2AsSe", "space_group": "Pmmn", "property": "Bader charges", "method": {"name": "r²SCAN, with Bader's analysis of the density", "program": "our DFT code", "known_error": "In our tests on over 100 crystals, our DFT code's and VASP's mean charges of an element differed by 0.01 e in the median, and by about 0.3 e at most, in perchlorates, where our DFT code's match a calculation with all the electrons."}, "notes": ["A Bader charge is not an oxidation state: in a salt it's usually smaller, and in an alloy it also counts how the atoms share the space.", "Our own script averages the atoms' charges, and gives any maximum of the density on a bond between two like atoms of a non-metal or metalloid to those atoms.", "Electrons between the atoms, as in an electride, count as an atom's unless the density has a maximum there."], "structure": {"origin_choice": 2, "cell": {"a": 3.868, "b": 5.461, "c": 7.762}, "sites": [["Sc", "2a", 0.25, 0.25, 0.1156], ["Sc", "2a", 0.25, 0.25, 0.6396], ["As", "2b", 0.25, 0.75, 0.1253], ["Se", "2b", 0.25, 0.75, 0.6211]], "relaxed_in": "r²SCAN", "starting_structure": "a calculated one from the Alexandria database"}, "values": {"mean_charges_e": {"Sc": 1.64, "As": -1.83, "Se": -1.46}, "mean_basin_volumes_Å3": {"Sc": 11.3, "As": 29.9, "Se": 29.5}}, "ground_state": {"method": "r²SCAN", "program": "our DFT code", "energy_above_hull_meV_per_atom": 9, "magnetic_order": "none"}, "notes_on_the_results": {"notes": ["The remaining notes are on the crystal's structure and ground state.", "The crystal lies 9 meV per atom above another structure of this formula, one from Alexandria in space group P6_3/mmc."]}, "run_times": {"this_property": ["Our DFT code, r²SCAN single point with Bader charges (8 atoms, 560 k-points): 23 s on 4 vCPUs (AMD EPYC)."]}}